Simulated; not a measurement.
{"formula": "La2Cl3", "space_group": "C2/m", "property": "effective masses", "method": {"name": "r²SCAN+rVV10 without spin–orbit coupling or phonons, as the bare bands' conductivity masses, averaged over each edge's carriers at 300 K", "program": "The DFT code and BoltzTraP2 26.3.1"}, "notes": ["A carrier's mass is the harmonic mean over directions.", "The distance to the next band is the least at one k-point, among the states within 0.1 eV of the edge.", "Coordinates of k are in the reciprocal axes of the conventional cell."], "caution": "Some of these results are doubtful; see the notes after them.", "structure": {"cell": {"a": 15.604, "b": 4.15, "c": 10.523, "beta": 115.93}, "sites": [["La", "4i", 0.0936, 0, 0.4433], ["La", "4i", 0.3599, 0, 0.1983], ["Cl", "4i", 0.1557, 0, 0.013], ["Cl", "4i", 0.2701, 0, 0.3828], ["Cl", "4i", 0.4483, 0, 0.7688]], "relaxed_in": "r²SCAN+rVV10", "starting_structure": "a calculated one, made by putting other elements into a structure from the Materials Project or the Crystallography Open Database and relaxing it with the learned potential PET-OMat"}, "values": {"electron_mass_mₑ": 2.4, "electron_masses_by_direction_mₑ": {"at 15° from the normal to the ab plane": 1.5, "along b": 2.2, "at 15° from a": 6.3}, "electron_density_of_states_mass_mₑ": 4.5, "effective_density_of_conduction_states_at_300_K_per_cm3": 2.4e+20, "conduction_bottom_at": "zone-boundary point k = (1, 0, −0.5)", "distance_to_the_next_conduction_band_eV": 0.08, "hole_mass_mₑ": 3.6, "hole_masses_by_direction_mₑ": {"along b": 1.9, "along [10−1]": 4.9, "at 24° from the normal to the ab plane": 8.6}, "hole_density_of_states_mass_mₑ": 4.5, "effective_density_of_valence_states_at_300_K_per_cm3": 2.4e+20, "valence_top_at": "near k = (0.03, 0.44, −0.47)", "distance_to_the_next_valence_band_eV": 0.36}, "ground_state": {"method": "r²SCAN+rVV10", "program": "dft", "energy_above_hull_meV_per_atom": 47, "magnetic_order": "none"}, "notes_on_the_results": {"notes": ["The gap of these bands, 0.34 eV, is well under HSE06's with spin–orbit coupling, 0.80, so their edges may be other states than the real ones, or have other shapes.", "The remaining notes are on the crystal's structure and ground state.", "In r²SCAN+rVV10, a gap as narrow as this crystal's is often half the real one, or less."], "on_the_method": {"known_error": "We have no test on bands as narrow as its holes', whose masses depend strongly on the functional, and whose real carriers often hop as small polarons."}}, "run_times": {"this_property": ["r²SCAN+rVV10 single point with band energies, 5 runs (10 atoms, 96 k-points): from 5 s (bands at 58 k-points) to 35 s (bands at 320 k-points) on 16 vCPUs, summing to 1.7 min.", "r²SCAN+rVV10 single point with band energies, 2 runs (10 atoms, 96 k-points): 23 s (bands at 10 k-points) and 27 s (bands at 1 k-point) on 4 vCPUs (Intel Xeon).", "BoltzTraP2, band interpolation and Boltzmann transport (10 atoms, 5 bands, 568 irreducible k-points): 32 s on 4 vCPUs (AMD EPYC).", "Together these used 33 vCPU-minutes."]}}